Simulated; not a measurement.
{"formula": "SrCa3Hf4O12", "space_group": "Pm", "property": "band gap", "method": {"name": "HSE06, without phonons or spin–orbit coupling, but for the values that name the coupling", "program": "dft"}, "notes": ["The change that spin–orbit coupling makes to the gap is from HSE06 made self-consistent with it."], "structure": {"cell": {"a": 5.61, "b": 8.022, "c": 5.752, "beta": 89.91}, "sites": [["Sr", "1a", -0.0015, 0, -0.0039], ["Ca", "1a", 0.4754, 0, 0.5063], ["Ca", "1b", 0.4986, 0.5, 0.415], ["Ca", "1b", 0.9782, 0.5, 0.9064], ["Hf", "2c", 0.4884, 0.2531, 0.9591], ["Hf", "2c", 0.9896, 0.2522, 0.4565], ["O", "1a", 0.5664, 0, 0.9201], ["O", "1a", 0.8894, 0, 0.4405], ["O", "1b", 0.0891, 0.5, 0.4894], ["O", "1b", 0.3858, 0.5, 1.0015], ["O", "2c", 0.1965, 0.2093, 0.7491], ["O", "2c", 0.2914, 0.1982, 0.2582], ["O", "2c", 0.6947, 0.3063, 0.6648], ["O", "2c", 0.7904, 0.3024, 0.1591]], "relaxed_in": "r²SCAN", "starting_structure": "a calculated one from the Materials Project"}, "values": {"band_gap_eV": 6.07, "gap_type": "direct", "valence_top_at": "Γ", "conduction_bottom_at": "Γ", "least_direct_gap_eV": 6.07, "band_gap_with_spin_orbit_eV": 5.99, "least_direct_gap_with_spin_orbit_eV": 5.99}, "ground_state": {"method": "r²SCAN", "program": "dft", "energy_above_hull_meV_per_atom": 8, "band_gap_eV": 4.97, "band_gap_with_spin_orbit_eV": 4.89, "magnetic_order": "none"}, "notes_on_the_results": {"on_the_method": {"known_error": "In our tests on 19 crystals other than halides to which it gave over 6 eV, HSE06 missed the measured gap, mostly an edge of absorption, by 0.65 eV on average, and was usually too narrow."}}, "run_times": {"this_property": ["HSE06 single point with band energies (20 atoms, 24 k-points, bands at 5 k-points): 49 s on 16 vCPUs (Intel Xeon).", "HSE06 single point (20 atoms, 16 k-points): 15 s on 16 vCPUs (AMD EPYC).", "HSE06+SOC single point (20 atoms, 16 k-points): 95 s on 16 vCPUs (AMD EPYC).", "Together these used 42 vCPU-minutes."]}}